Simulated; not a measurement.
{"formula": "Hf2FePdBi2", "space_group": "I-42d", "property": "Bader charges", "method": {"name": "r²SCAN, with Bader's analysis of the density", "program": "our DFT code", "known_error": "In our tests on over 100 crystals, our DFT code's and VASP's mean charges of an element differed by 0.01 e in the median, and by about 0.3 e at most, in perchlorates, where our DFT code's match a calculation with all the electrons."}, "notes": ["A Bader charge is not an oxidation state: in a salt it's usually smaller, and in an alloy it also counts how the atoms share the space.", "Our own script averages the atoms' charges, and gives any maximum of the density on a bond between two like atoms of a non-metal or metalloid to those atoms.", "The values leave out spin–orbit coupling.", "The remaining notes are on the crystal's structure and ground state.", "r²SCAN puts the magnetic metals Cr, Fe and Co too low in energy beside many of their compounds, so one that has been made can seem unstable, most of all where that element is among its competing phases."], "caution": "The crystal's structure or ground state is in some doubt; see the notes after the results.", "values": {"mean_charges_e": {"Hf": 1.51, "Fe": -0.88, "Pd": -1.25, "Bi": -0.45}, "mean_basin_volumes_Å3": {"Hf": 16.0, "Fe": 16.6, "Pd": 21.9, "Bi": 27.4}}, "structure": {"cell": {"a": 6.327, "c": 12.523}, "sites": [["Hf", "8d", 0.2377, 0.25, 0.125], ["Fe", "4a", 0, 0, 0], ["Pd", "4b", 0, 0, 0.5], ["Bi", "8d", 0.7638, 0.25, 0.125]], "relaxed_in": "r²SCAN", "starting_structure": "a calculated one from the Open Quantum Materials Database"}, "ground_state": {"method": "r²SCAN", "program": "our DFT code", "energy_above_hull_meV_per_atom": 69, "magnetic_order": "none"}, "notes_on_the_results": {"notes": ["The remaining notes are on the crystal's structure and ground state.", "Spin–orbit coupling narrows the gap in r²SCAN little, if at all. In our tests on such compounds of Pb, Bi or Po, that gap was typically 20 to 30% narrower than HSE06's, which may itself be too wide."]}, "run_times": {"this_property": ["Our DFT code, r²SCAN single point with Bader charges (12 atoms, 147 k-points): 49 s on 4 vCPUs (AMD EPYC)."]}}